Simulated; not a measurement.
{"formula": "SmIr2P2", "space_group": "P4/nmm", "property": "relaxed structure and formation energy", "method": {"name": "r²SCAN", "program": "our DFT code", "known_error": "On compounds of trivalent lanthanides with 4f in the core in our tests, it missed measured volumes by 1.5% and five formation enthalpies by 0.1 eV per atom on average. Its competing phases and elements may have used one too. Put on one zero, their energies agreed within 0.13 meV per atom in nine of ten, but about one magnetic run in fifty ended in another state."}, "notes": ["A learned potential took the relaxation's first steps, and DFT finished it. No distortion of lower symmetry was looked for, except any that an order of spins or orbitals brings, so the crystal may be unstable against one.", "The values with spin–orbit coupling rest on a further run, with no atom moved. All the others leave it out. In our tests on six compounds, our DFT code and VASP differed by 0.01 eV per atom on average in the coupling's effect on the formation energy. The coupling's change in the states at the Fermi level is from a coarse mesh of k-points, which in our tests left it up to 0.06 per eV per atom off.", "The hull is built from a list of measured and predicted phases of these elements, in the same method. Most of those were relaxed by a learned potential and then loosely by DFT, which in a few left the potential's cell as it was.", "The states at the Fermi level are averaged over about 0.1 eV.", "A label such as Ir1 counts that element's sites, in the structure's order.", "Sm is calculated as trivalent, with its 4f electrons held in the core, so their moment and levels are left out. Its PAW file is pslibrary's, regenerated with an added f projector that was set by agreement with VASP.", "Holding 4f in the core leaves false steps in formation energy from one lanthanide to the next. The energy above the hull mostly cancels these steps. A frozen 4f shell overstates the lanthanides' contraction. In our r²SCAN tests against measured cells, insulators' volumes were typically 2% too large with Pr or Nd and 1 to 2% too small with Dy to Tm, against 0.5% too large with Y, La or Lu.", "Its values with spin–orbit coupling are our DFT code's without it, plus the changes that VASP finds in r²SCAN, since our DFT code can't add it with our PAW files that hold 4f electrons in the core."], "structure": {"origin_choice": 2, "cell": {"a": 4.137, "c": 9.545}, "sites": [["Sm", "2c", 0.25, 0.25, 0.2578], ["Ir", "2a", 0.75, 0.25, 0], ["Ir", "2c", 0.25, 0.25, 0.6133], ["P", "2b", 0.75, 0.25, 0.5], ["P", "2c", 0.25, 0.25, 0.8599]], "relaxed_in": "r²SCAN", "before_relaxation": {"source": "a calculated one from the Materials Project", "space_group": "P4/nmm", "origin_choice": 2, "cell": {"a": 4.14, "c": 9.57}, "sites": [["Sm", "2c", 0.25, 0.25, 0.2572], ["Ir", "2a", 0.75, 0.25, 0], ["Ir", "2c", 0.25, 0.25, 0.6136], ["P", "2b", 0.75, 0.25, 0.5], ["P", "2c", 0.25, 0.25, 0.86]]}}, "values": {"formation_energy_eV_per_atom": -1.128, "energy_above_hull_meV_per_atom": 0, "band_gap_eV": 0.0, "states_at_fermi_level_per_eV_per_atom": 0.31, "unenhanced_sommerfeld_coefficient_mJ_per_K2_per_mol_of_atoms": 0.73, "density_g_per_cm3": 12.13, "volume_Å3_per_atom": 16.34, "magnetic_order_without_4f_moments": "none", "formation_energy_with_spin_orbit_eV_per_atom": -1.112, "band_gap_with_spin_orbit_eV": 0.0, "states_at_fermi_level_with_spin_orbit_per_eV_per_atom": 0.34, "dimensions_of_bonding": 3, "is_polar": false, "nearest_neighbours_Å": {"Ir–P": 2.33, "Sm–P": 3.1}, "neighbours": {"Sm": "8 P (4 at 3.10 and 4 at 3.13 Å) and 9 Ir (4 at 3.17, 4 at 3.21 and 1 at 3.39 Å) [1 more P at 3.80 Å]", "Ir1": "4 P at 2.46 Å, 4 Ir at 2.93 Å and 4 Sm at 3.21 Å [IrP₄ tetrahedron, angles 107 to 114°]", "Ir2": "5 P (4 at 2.33 and 1 at 2.35 Å) and 5 Sm (4 at 3.17 and 1 at 3.39 Å) [distorted IrP₅ square pyramid]", "P1": "4 Ir at 2.33 Å and 4 Sm at 3.10 Å", "P2": "5 Ir (1 at 2.35 and 4 at 2.46 Å) and 4 Sm at 3.13 Å"}, "lowest_mixture_of_other_formulas": [{"formula": "SmIrP", "space_group": "P2_13", "share_of_atoms": 0.45, "formation_energy_eV_per_atom": -1.367, "structure_is_from": "Alexandria"}, {"formula": "Sm2Ir7P4", "space_group": "Pmn2_1", "share_of_atoms": 0.325, "formation_energy_eV_per_atom": -0.906, "structure_is_by_analogy": true}, {"formula": "IrP2", "space_group": "P2_1/c", "share_of_atoms": 0.225, "formation_energy_eV_per_atom": -0.829, "structure_is_from": "the Materials Project"}], "energy_above_that_mixture_meV_per_atom": -32}, "notes_on_the_results": {"notes": ["The formation energy is relative to rhombohedral Sm, fcc Ir and black P (measured enthalpies usually start from red P or else from white P, which lies higher).", "Learned potentials relaxed some other structures of this formula and put them higher, and DFT didn't calculate them. The nearest is in space group I4/mmm, and is estimated to lie about 120 meV per atom higher.", "The relaxed crystal is itself among the listed phases, one from the Materials Project, and the Materials Project or the COD lists a sample in its space group.", "No lower state came from starting with parallel or opposed spins."]}, "run_times": {"relaxation_and_ground_state": ["Our DFT code, r²SCAN single point, 10 runs: from 8 s (10 atoms, 200 k-points, light settings) to 28 s (20 atoms, 98 k-points, spin-polarised, light settings) on 4 vCPUs (AMD EPYC), summing to 2.4 min.", "Our DFT code, r²SCAN single point, 2 runs (20 atoms, spin-polarised, light settings): 10 s (100 k-points) and 16 s (108 k-points) on 16 vCPUs (AMD EPYC).", "Our DFT code, r²SCAN relaxation (10 atoms, 256 k-points, 6 steps): 8 s on 16 vCPUs (AMD EPYC).", "Our DFT code, r²SCAN single point with band energies (10 atoms, 256 k-points, bands at 144 k-points): 10 s on 16 vCPUs (AMD EPYC)."]}}